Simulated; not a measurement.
{"formula": "Mg3NbCo8", "space_group": "P3m1", "property": "magnetic moments under pressure", "method": {"name": "r²SCAN, from cells of slightly less and more volume with the shape and atoms relaxed, at 0 K", "program": "dft", "known_error": "In our tests of r²SCAN on three strongly magnetic metals, the net moment's fall with pressure was within 12% of the measured one in two of them, but three times too small in YFe₂, and in 29 crystals whose d ln m/d ln V was 1 or more, another meta-GGA found no magnetic order in half, and typically differed by a factor of two in the rest."}, "notes": ["The remaining notes are on the crystal's structure and ground state.", "r²SCAN puts the magnetic metals Cr, Fe and Co too low in energy beside many of their compounds, so one that has been made can seem unstable, most of all where that element is among its competing phases.", "r²SCAN can give a metal moments that are too large, or that the real one lacks, and can choose the wrong order."], "caution": "Some of these results are doubtful; see the notes after them.", "values": {"log_moment_slope_with_log_volume": 0.95, "hydrostatic_bulk_modulus_GPa": 139}, "structure": {"cell": {"a": 4.805, "c": 7.821}, "sites": [["Mg", "1a", 0, 0, 0], ["Mg", "1a", 0, 0, 0.3738], ["Mg", "1b", "1/3", "2/3", 0.4903], ["Nb", "1b", "1/3", "2/3", 0.8666], ["Co", "1c", "2/3", "1/3", 0.4368], ["Co", "1c", "2/3", "1/3", 0.9321], ["Co", "3d", 0.4977, 0.5023, 0.1804], ["Co", "3d", 0.8368, 0.1632, 0.6863]], "relaxed_in": "r²SCAN", "starting_structure": "a calculated one from the Alexandria database"}, "ground_state": {"method": "r²SCAN", "program": "dft", "energy_above_hull_meV_per_atom": 15, "magnetic_order": "ferromagnetic"}, "notes_on_the_results": {"notes": ["With 2% less and more volume (steps of 0.02 in ln V), and the shape and atoms relaxed, in the same magnetic order, the pressure changes by +2.90 and −2.67 GPa, which is a bulk modulus of 139 GPa. Each 1% of volume changes a by 0.33% and c by 0.33%.", "The integral of the spin density's size, which is 1.37 μB per atom, changes by −1.96% when squeezed and by +1.83% when stretched, so d ln m/d ln V is 0.95. The net moment changes by −0.268 and +0.235 μB per formula unit.", "Its elastic constants didn't settle whether the structure is mechanically stable, and these results are for it with its symmetry kept."]}, "run_times": {"this_property": ["r²SCAN relaxation in a fixed cell, 5 runs (12 atoms, 700 k-points, spin-polarised): from 17 s (1 step) to 52 s (3 steps) on 16 vCPUs, summing to 2.9 min."]}}